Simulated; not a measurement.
{"formula": "Ti2VRu3", "space_group": "P4/mmm", "property": "magnetic ground state among collinear orders", "method": {"name": "r²SCAN", "program": "dft", "known_error": "On metals of V to Ni other than oxides and halides in our tests, it told rightly whether a magnet has a net moment or is an antiferromagnet in 82 of 96, made strong magnets' net moments 14% too large on average, and gave moments to 13 of 22 that have no magnetic order. Its competing phases and elements may have used any of our builds. Put on one zero, their energies agreed within 0.13 meV per atom in nine of ten, but about one magnetic run in fifty ended in another state."}, "notes": ["The moments are spins alone, and a site's is that within a sphere whose radius is about 0.4 of its atom's shortest bond.", "Plain r²SCAN's moments in the antiferromagnetic metals that we tested were about right where the measured ones are large, but 1 to 2 μB too high where those are about 2 μB or less. Plain r²SCAN also gives moments, small or large, to many metals that have no magnetic order."], "caution": "Some of these results are doubtful; see the notes after them.", "values": {"magnetic_order": "antiferromagnetic", "kind_of_order_is_decided_in_this_method": true, "net_moment_μB_per_formula_unit": 0.0, "site_moments_μB": {"V": [0.71, -0.71]}, "list_of_orders": [{"order": "spins opposed in half of the V–V pairs at 3.04 Å, all at 4.29 Å and none at 9.15 Å", "energy_meV_per_magnetic_atom": -1.8}, {"order": "parallel spins (0.6 μB on V)", "energy_meV_per_magnetic_atom": 0}, {"order": "the ground state's order (spins opposed in half of the V–V pairs at 3.04 Å, all at 4.29 Å and all at 9.15 Å)", "energy_meV_per_magnetic_atom": 0.5}, {"order": "spins opposed in none of the V–V pairs at 3.04 Å, none at 4.29 Å and all at 9.15 Å", "energy_meV_per_magnetic_atom": 3.5}]}, "structure": {"cell": {"a": 3.047, "c": 9.094}, "sites": [["Ti", "2g", 0, 0, 0.3309], ["V", "1a", 0, 0, 0], ["Ru", "1d", 0.5, 0.5, 0.5], ["Ru", "2h", 0.5, 0.5, 0.1634]], "relaxed_in": "r²SCAN", "starting_structure": "a calculated one from the Alexandria database"}, "ground_state": {"method": "r²SCAN", "program": "dft", "energy_above_hull_meV_per_atom": 20}, "notes_on_the_results": {"notes": ["By their coarse meshes of k-points, the list's energies can be several meV off.", "Spins are opposed in half of the V–V pairs at 3.05 Å and in all at 4.31 Å. The spins form alternating (101) layers, 2.9 Å apart. DFT often gives a metal weak moments that the real one lacks, so this one's may not be real.", "This is the lowest state found from eight collinear starts. The list's distances and energies, per V, are from rougher runs with fewer k-points, on the structure relaxed from parallel spins. With the two compared states relaxed and with the full k-points, this state lies 5.6 meV per V below parallel spins. The order that is lowest in the list ends 0.2 meV per V above this one. The list leaves out further states, from +5.7 up."]}}